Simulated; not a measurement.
{"film": "amorphous InGaZnO₄ of low density (5.53 g/cm³)", "defect": "an oxygen vacancy", "method": "Plane-wave PAW DFT in VASP 6.6.1, with the potentials In_d, Ga_d_GW, Zn, O and H, at 450 eV, in a periodic amorphous cell of about 72 metal atoms, made self-consistent at the one k-point (¼, ¼, ¼). Each run begins with a rough one in PBEsol, which in a charged cell gives a BRMIX warning, as it starts from neutral atoms. Every run is a single point at a structure that r²SCAN relaxed in our DFT code, in a cell that a learned potential had quenched. A defect's structure is a minimum from a search about one site. It needn't be the lowest there, nor its charge the stable one. The cell has one defect for about 100 O, and a uniform background cancels any charge. Its O are matched to the perfect film's by the least movement, which also names any vacant site, and a distance from the defect is from the nearest of that site and its H. The O K edge is the absorption of X-rays by one O's 1s electron, in the dipole approximation, as the mean of three polarisations. The cell is made self-consistent, without spin, with a whole 1s electron or half of one taken from that O and from the cell, in the meta-GGA r²SCAN or LAK. With that density held, the empty levels are found at four special k-points. A line's energy is its level, plus the cost in total energy of the whole hole in the same functional, plus one constant for each method, which puts crystalline ZnO's highest peak at 537.6 eV, the median of seven published spectra, which span 1.1 eV. Lines are Gaussians, 1 eV wide at half height, and there are no vibrations or excitations of a second electron. Everything is for 528 to 548 eV. The edge is where the cross-section first reaches 0.25 Mb, the mean energy is weighted by it, and a peak is a maximum that stands out by 3% of the highest. An initial-state shift is the depth of r²SCAN's 1s level with no hole, less the mean in the perfect cell. For that, the levels of the half of the atoms that lie furthest from the defect are aligned with the perfect cell's. The O is the hydroxyl's, or at a vacancy the one within 4 Å whose level the vacancy changes most, up or down. It's compared with the O at the same site of the perfect film. A film's spectrum would be the mean over all its O. In, Ga and Zn count as bonded to O within 2.65, 2.35 and 2.5 Å, and to H within 2.45, 2.2 and 2.25, and H to O within 1.3.", "film's_making": "The film is modelled by 8 cubic, periodic and stoichiometric cells of 168 atoms, with no surface and no hydrogen of their own. A learned potential cooled each from a melt, at 10 K/ps from 1,900 to 700 K, in a swollen box that it then released, which left it less dense, with wider voids. r²SCAN relaxed the cells to zero pressure, though a cube keeps a shear stress of about 1 GPa, and aged them: it put a vacancy (neutral, and +2) or a proton at each O, or a hydride beside each metal atom, relaxed, undid that and relaxed again, and kept any form that was over 0.04 eV lower with no O–O or metal–metal bond. A wider search can still find lower ones. A sputtered or ALD film isn't made so, and its structure may differ.", "known_errors": "At three sites in r²SCAN with a whole hole, a 3×3×3 mesh in place of the four k-points changed the cross-section by 1% on average, and moved the edge and peaks by at most 0.1 eV, though a faint peak can come or go. No larger cell was tried, and no second code has repeated a spectrum.", "lab_check": "Six measured peaks of crystalline β-Ga₂O₃, In₂O₃ and Mg(OH)₂ were compared with our nearest ones. On the scale that we had fixed beforehand, from the highest peaks of ZnO and MgO, r²SCAN's with a whole hole were 1.0 eV off on average, or 30% of the peaks' spacing, which misses our bar of 15%. That matched different peaks of MgO, so after seeing the spectra we set the scale here on ZnO alone. On it the miss is 0.5 eV (15%) with a whole hole in either functional, which is no fresh test. Half a hole does as well on the oxides, but gives no separate first peak in the hydroxide. The heights weren't checked, and we found no measured spectrum of a film like these or of a defect.", "series": "O K edges: oxygen vacancies in amorphous InGaZnO₄ of low density (5.53 g/cm³)", "cell": {"name": "cell 8, site 85", "atoms_with_no_defect": "In24 Ga24 Zn24 O96", "side_Å": 13.19, "film's_density_g/cm³": 5.53}, "charge": "0", "metals_about_the_vacant_site_in_the_perfect_film": "In2Zn", "atoms_within_4_Å_of_the_defect_or_described_below,_by_their_numbers_in_this_cell,_xyz_in_Å": "the vacant site: 0.00 0.00 0.00; In 21: -0.34 1.31 -0.78; In 15: -0.70 -1.75 -0.17; O 130: 1.65 2.25 -0.26; O 72: 1.07 -2.46 0.87; O 152: 0.34 0.79 -2.82; O 135: -2.66 -1.48 0.91; O 149: -2.17 -1.43 -1.92; O 116: 2.77 0.23 1.95; Zn 57: 3.18 1.22 0.31; Zn 69: 2.15 -1.60 2.16; Zn 61: -1.29 -0.20 -3.26; O 81: -0.05 -3.14 -1.73; O 136: -1.94 0.42 3.08; O 153: 3.43 0.11 -1.31; O 127: -3.25 1.32 -1.13; O 110: -0.81 3.35 -1.31; O 124: -2.33 2.58 1.25; Zn 63: 2.34 0.03 -2.88; O 118: 0.86 -1.01 3.67", "O": "atom 152", "is": "the most changed O within 4 Å", "neighbours_(and_how_many_O_each_metal_has)": "Zn at 1.96 Å (4 O), Zn at 2.14 Å (4 O), In at 2.14 Å (6 O), In at 2.21 Å (3 O)", "from_the_defect_Å": 2.95, "in_the_perfect_film": "Zn at 1.89 Å (4 O), In at 2.06 Å (6 O), In at 2.11 Å (6 O)", "moved_from_there_Å": 0.57, "initial-state_shift_in_r²SCAN_eV": 0.32, "of_which_the_change_from_the_perfect_film_eV": 0.73, "absorption_in_the_perfect_film": {"cross-section_in_Mb_at_every_0.5_eV_from_528_eV": {"r²SCAN, whole hole": "0.00 0.00 0.00 0.00 0.01 0.03 0.09 0.20 0.39 0.63 0.80 0.92 1.05 1.02 0.83 0.63 0.61 0.68 0.69 0.73 0.81 0.72 0.58 0.52 0.46 0.42 0.40 0.36 0.33 0.31 0.30 0.31 0.33 0.33 0.32 0.32 0.35 0.36 0.38 0.42 0.41", "r²SCAN, half a hole": "0.00 0.00 0.00 0.00 0.02 0.06 0.13 0.23 0.38 0.55 0.74 0.91 1.03 1.10 0.96 0.80 0.76 0.74 0.77 0.91 1.05 0.96 0.81 0.70 0.61 0.57 0.51 0.47 0.43 0.40 0.38 0.37 0.36 0.35 0.34 0.37 0.38 0.40 0.43 0.45 0.43", "LAK, whole hole": "0.00 0.00 0.00 0.00 0.01 0.03 0.09 0.21 0.40 0.63 0.81 0.97 1.06 0.98 0.77 0.60 0.60 0.65 0.65 0.71 0.78 0.69 0.56 0.50 0.44 0.41 0.39 0.35 0.32 0.30 0.30 0.31 0.33 0.33 0.31 0.32 0.34 0.36 0.39 0.41 0.39"}, "peaks_in_eV_(and_Mb)": {"r²SCAN, whole hole": "534.2 (1.06), 538.0 (0.81)", "r²SCAN, half a hole": "534.4 (1.10), 538.0 (1.05)", "LAK, whole hole": "534.0 (1.06), 538.0 (0.78)"}, "edge_eV": {"r²SCAN, whole hole": 531.66, "r²SCAN, half a hole": 531.58, "LAK, whole hole": 531.63}, "mean_energy_eV": {"r²SCAN, whole hole": 538.29, "r²SCAN, half a hole": 538.45, "LAK, whole hole": 538.26}}, "absorption_with_the_defect": {"cross-section_in_Mb_at_every_0.5_eV_from_528_eV": {"r²SCAN, whole hole": "0.00 0.00 0.00 0.00 0.00 0.02 0.09 0.20 0.33 0.54 0.85 1.03 1.03 0.99 1.01 0.97 0.81 0.76 0.71 0.64 0.61 0.56 0.55 0.57 0.55 0.49 0.43 0.36 0.31 0.28 0.27 0.27 0.28 0.27 0.27 0.27 0.30 0.35 0.36 0.36 0.37", "r²SCAN, half a hole": "0.00 0.00 0.00 0.00 0.02 0.07 0.16 0.25 0.35 0.51 0.77 1.04 1.20 1.13 1.05 0.97 0.96 1.00 0.95 0.89 0.79 0.76 0.77 0.76 0.69 0.62 0.55 0.45 0.39 0.36 0.34 0.33 0.32 0.31 0.30 0.31 0.37 0.39 0.38 0.38 0.39", "LAK, whole hole": "0.00 0.00 0.00 0.00 0.00 0.03 0.11 0.22 0.34 0.57 0.89 1.05 1.01 0.97 0.98 0.90 0.78 0.74 0.66 0.61 0.59 0.54 0.54 0.54 0.52 0.46 0.41 0.35 0.30 0.27 0.26 0.27 0.28 0.27 0.27 0.27 0.30 0.34 0.36 0.36 0.37"}, "peaks_in_eV_(and_Mb)": {"r²SCAN, whole hole": "533.7 (1.05)", "r²SCAN, half a hole": "534.0 (1.20), 536.4 (1.00)", "LAK, whole hole": "533.6 (1.05)"}, "edge_eV": {"r²SCAN, whole hole": 531.69, "r²SCAN, half a hole": 531.48, "LAK, whole hole": 531.64}, "mean_energy_eV": {"r²SCAN, whole hole": 538.03, "r²SCAN, half a hole": 538.14, "LAK, whole hole": 537.98}}, "change_from_the_perfect_film_eV": {"edge": {"r²SCAN, whole hole": 0.03, "r²SCAN, half a hole": -0.1, "LAK, whole hole": 0.01}, "mean energy": {"r²SCAN, whole hole": -0.26, "r²SCAN, half a hole": -0.31, "LAK, whole hole": -0.28}}, "run_times": ["r²SCAN ground state, with core levels and field gradients, in VASP, 2 runs (167 to 168 atoms): 727 to 925 s each on 16 vCPUs (AMD EPYC).", "r²SCAN single point with a core hole, and its absorption at that density, in VASP, 2 runs (167 to 168 atoms): 1,882 to 2,980 s each on 16 vCPUs (AMD EPYC).", "r²SCAN single point with half a core hole, and its absorption at that density, in VASP, 2 runs (167 to 168 atoms): 1,766 to 1,823 s each on 16 vCPUs (AMD EPYC).", "LAK single point with a core hole, and its absorption at that density, in VASP, 2 runs (167 to 168 atoms): 1,842 to 2,076 s each on 16 vCPUs (AMD EPYC, Intel Xeon).", "LAK ground state, with core levels and field gradients, in VASP, 2 runs (167 to 168 atoms): 899 to 1,311 s each on 16 vCPUs (AMD EPYC, Intel Xeon)."]}